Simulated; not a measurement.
{"formula": "ZnGa4", "space_group": "P-42_1c", "property": "relaxed structure and formation energy", "method": {"name": "r²SCAN", "program": "dft", "known_error": "On alloys and other crystals with few anions or none in our tests, it missed measured formation enthalpies by 0.05 eV per atom and volumes by 1.5% on average. Its competing phases and elements may have used any of our builds. Put on one zero, their energies agreed within 0.13 meV per atom in nine of ten, but about one magnetic run in fifty ended in another state."}, "notes": ["The hull is built from a list of measured and predicted phases of these elements, in the same method. Most of those were relaxed by a learned potential and then loosely by DFT, which in a few left the potential's cell as it was.", "The states at the Fermi level are averaged over about 0.1 eV.", "The formation energy is relative to hcp Zn and α-Ga."], "values": {"formation_energy_eV_per_atom": 0.135, "energy_above_hull_meV_per_atom": 135, "cohesive_energy_eV_per_atom": 2.43, "band_gap_eV": 0.0, "states_at_fermi_level_per_eV_per_atom": 0.35, "unenhanced_sommerfeld_coefficient_mJ_per_K2_per_mol_of_atoms": 0.83, "density_g_per_cm3": 6.4, "volume_Å3_per_atom": 17.85, "magnetic_order": "none", "dimensions_of_bonding": 3, "is_polar": false, "nearest_neighbours_Å": {"Ga–Ga": 2.58, "Zn–Ga": 2.64}, "neighbours": {"Zn": "8 Ga (4 at 2.64 and 4 at 2.85 Å) [distorted triangular dodecahedron]", "Ga": "6 Ga at 2.58 to 2.92 Å and 2 Zn at 2.64 and 2.85 Å"}, "lowest_mixture_of_other_formulas": [{"formula": "Ga", "share_of_atoms": 0.8}, {"formula": "Zn", "share_of_atoms": 0.2}], "energy_above_that_mixture_meV_per_atom": 135}, "structure": {"cell": {"a": 5.276, "c": 6.415}, "sites": [["Zn", "2a", 0, 0, 0], ["Ga", "8e", 0.0519, 0.2613, 0.3476]], "relaxed_in": "r²SCAN", "before_relaxation": {"source": "a calculated one from the Open Quantum Materials Database", "space_group": "P-42_1c", "cell": {"a": 5.408, "c": 6.267}, "sites": [["Zn", "2a", 0, 0, 0], ["Ga", "8e", 0.0906, 0.2649, 0.3495]]}}, "notes_on_the_results": {"notes": ["DFT reaches this structure both by itself and after a learned potential has taken the relaxation's first steps. No distortion of lower symmetry was looked for, except any that an order of spins or orbitals brings, so the crystal may be unstable against one.", "Another structure of this formula, one from Alexandria in space group P4/mcc, lies 19 meV per atom below the crystal. That structure has a formation energy of 0.116 eV per atom and 17.5 Å³ per atom, and is listed with 10 atoms in its primitive cell. On its own mesh of k-points, that structure's gap is zero in r²SCAN.", "No moments survive from a start with parallel spins."]}, "run_times": {"relaxation_and_ground_state": ["The learned potential PET-MAD, first guess at the structure, which DFT may not use (10 atoms): 16 s on 4 vCPUs (AMD EPYC).", "r²SCAN single point, 5 runs (10 atoms): from 25 s (490 k-points) to 33 s (192 k-points, spin-polarised, light settings) on 4 vCPUs (Intel Xeon), summing to 2.4 min.", "r²SCAN relaxation, 2 runs (10 atoms): 17 s (5×5×5 k-mesh, 5 steps) and 35 s (200 k-points, 7 steps) on 4 vCPUs (Intel Xeon).", "r²SCAN relaxation (10 atoms, 490 k-points, 5 steps): 26 s on 16 vCPUs (Intel Xeon).", "r²SCAN single point with band energies (10 atoms, 256 k-points, bands at 138 k-points): 26 s on 16 vCPUs (Intel Xeon).", "Together these used 28 vCPU-minutes."]}}